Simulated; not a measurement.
{"title": "As₂(g) → As₂*, on Si(001)-2×1", "sort": "adsorption of a growth species", "process": "epitaxy on Si from the vapour, or its doping, pretreatment or contamination", "equation": "As₂(g) → As₂*", "surface": "Si(001)-2×1: rows of dimers, eight to a cell. It is clean. In the equation, * marks a group on the surface.", "molecules": ["diarsenic"], "series": [{"series": "adsorption of a growth species, as the reaction changes (crystal: Si; face: (001)-2×1; cover: none)", "what_changes": "the reaction", "here": "As₂(g) → As₂*"}, {"series": "adsorption of a growth species, as the crystal changes (reaction: As₂(g) → As₂*; face: (001)-2×1; cover: none)", "what_changes": "the crystal", "here": "Si"}, {"series": "adsorption of a growth species, as the face changes (reaction: As₂(g) → As₂*; crystal: Si; cover: none)", "what_changes": "the face", "here": "(001)-2×1"}, {"series": "adsorption of a growth species, as the top layers change (reaction: As₂(g) → As₂*; crystal: Si; face: (001)-2×1; cover: none)", "what_changes": "the top layers", "here": "the crystal's own"}], "method": {"slab": "The slab has 7 atomic layers, and was built at the bulk's r²SCAN+rVV10 lattice constants. Its lowest two layers are held, as is the underside's ending of H. The top's reconstruction and cover were chosen, and weren't tested against others. For this record DFT relaxed all but the 64 held atoms of the slab's 144 (Si₁₁₂H₃₂), in a periodic cell of 15.37 by 15.37 Å at 90° (2.36 nm²) that is 22.5 Å high.", "dft": "Plane-wave PAW DFT in our DFT code, with a cutoff of 510 eV (around which the plane waves fade out), the single k-point (0.25, 0.25), Gaussian smearing of 0.02 eV and a dipole correction. Each gas is one molecule in a box, at the same cutoff. Structures were converged on r²SCAN+rVV10's own forces, to 0.03 eV/Å unless a doubt says otherwise, by our optimiser, in which a learned potential only chooses the next point. Each energy is then a single point with a search for lower electronic states, magnetic ones included. The values in HSE06-D3(BJ), rev-vdW-DF2 and RPBE are such single points on r²SCAN+rVV10's structures, and not those methods' own minima or saddles. RPBE has no dispersion term, so can put a state that dispersion binds, as it does a large adsorbed molecule, far too high.", "search": "Where a state's sites or forms were searched, that was done with the potential PET-MAD (PET-MAD-S 1.6, learned from r²SCAN without spin), with D3(BJ) added. DFT relaxed the lowest few, and its lowest is given, passing over any that were seen to have split or swapped atoms. A lower form may exist."}, "known_errors": ["This sort of step hasn't been checked against measurements. Where 17 of our saddles' energies from the gas were set against experiments, mostly for small molecules on silicon and metals, r²SCAN+rVV10 was off by 0.38 eV on average (70% of their mean size), and too low in 16. On the same structures the error was 0.30 eV (55%) in rev-vdW-DF2, 0.28 eV (51%) in RPBE.", "On our structures, mostly of non-metals, VASP's single points repeated 133 of r²SCAN+rVV10's barriers to 0.008 eV on average (1% of their mean size), and 159 reaction energies to 0.012 eV (1%). A finer k-mesh moved such values by under 0.01 eV on average (under 1%), and by 0.17 eV at most.", "Energies are electronic ones, extrapolated to no smearing, with no zero-point, thermal or entropy terms and no spin–orbit coupling. They hold for this slab and coverage, and the slab's size wasn't varied for this case."], "values": [{"quantity": "adsorption energy", "definition": "The energy with the molecule in the lowest place that was found, less that of the surface and the molecule apart, so it's negative where it binds. No path from the gas was calculated.", "eV": {"r²SCAN+rVV10": -4.2, "HSE06-D3(BJ)": -4.3, "rev-vdW-DF2": -3.68, "RPBE": -3.12}, "agreement": "The slab's 3 methods with dispersion agree on the sign, and span 0.62 eV, or 15% of r²SCAN+rVV10's value. RPBE, without dispersion, has the same sign as r²SCAN+rVV10."}], "notes": ["HSE06-D3(BJ)'s values are less sure, since the program warned of the state “the surface” and the state “As₂ on the surface” (dispersion reference change)."], "states": {"about": "All of these are r²SCAN+rVV10's, unless a key names another method. An atom's number is its place in the cell, and a bonded neighbour is any atom within about 1.3 times the sum of the covalent radii, which at a saddle can be a mere contact. Bader's charges are left out where their basins were doubtful, and on a slab with covalent bonds between like atoms, where their signs can mislead. Löwdin's are on another scale, and are too positive by the electrons that their orbitals miss, as their mean shows. A slab's gap and edges are those of the whole thin slab at its k-points, surface states and underside included, so they aren't the material's own. Those points omit Γ, so they can overstate even the slab's gap, and serve only to compare states. Where a molecule has no bound empty level, its LUMO is a state of its box. The dipole is the whole cell's, and is positive where its positive end is on top.", "each": [{"state": "the surface", "formula": "Si₁₁₂H₃₂", "forms_relaxed_by_dft": 2, "loewdin_charges_e": {"mean of all atoms": 0.04}, "gap_eV": {"r²SCAN+rVV10": 0.59, "HSE06-D3(BJ)": 0.97}, "band_edges_from_the_vacuum_eV": {"r²SCAN+rVV10": {"highest_filled": -5.35, "lowest_empty": -4.76}, "HSE06-D3(BJ)": {"highest_filled": -5.51, "lowest_empty": -4.55}}, "dipole_e_Å": -0.33}, {"state": "As₂ in the gas", "formula": "As₂", "bonded_neighbours_Å": {"As1": "As2 2.09", "As2": "As1 2.09"}, "loewdin_charges_e": {"As1": 0.06, "As2": 0.06, "mean of all atoms": 0.06}, "homo_lumo_gap_eV": {"r²SCAN+rVV10": 3.47, "HSE06-D3(BJ)": 4.04}}, {"state": "As₂ on the surface", "formula": "Si₁₁₂As₂H₃₂", "forms_relaxed_by_dft": 4, "bonded_neighbours_Å": {"As145": "Si15 2.42, Si16 2.44, As146 2.51", "As146": "Si4 2.42, Si3 2.44, As145 2.51"}, "loewdin_charges_e": {"As145": 0.0, "As146": 0.0, "mean of all atoms": 0.04}, "gap_eV": {"r²SCAN+rVV10": 0.62, "HSE06-D3(BJ)": 1.0}, "band_edges_from_the_vacuum_eV": {"r²SCAN+rVV10": {"highest_filled": -5.28, "lowest_empty": -4.66}, "HSE06-D3(BJ)": {"highest_filled": -5.46, "lowest_empty": -4.46}}, "dipole_e_Å": -0.25, "positions_Å": "Si3 8.41 15.31 14.85; Si4 10.75 15.28 14.85; Si15 8.47 11.63 14.85; Si16 10.81 11.59 14.85; As145 9.63 12.20 16.90; As146 9.59 14.70 16.90"}]}, "run_times": ["relaxations with the learned potential PET-MAD and D3(BJ) (146 atoms): 328 s on 8 vCPUs (Intel Xeon).", "r²SCAN+rVV10 relaxation in our DFT code, with the learned potential PET-MAD choosing the steps, 6 runs (144 to 146 atoms): 53 to 63 s each on 16 vCPUs (AMD EPYC).", "r²SCAN+rVV10 single point in our DFT code, with a search for lower electronic states, 6 runs (144 to 146 atoms): 129 to 163 s each on 16 vCPUs (AMD EPYC).", "rev-vdW-DF2 single point in our DFT code, with a search for lower electronic states, 2 runs (144 to 146 atoms): 47 s each on 16 vCPUs (AMD EPYC).", "RPBE single point in our DFT code, with a search for lower electronic states, 2 runs (144 to 146 atoms): 35 to 37 s each on 16 vCPUs (AMD EPYC).", "HSE06-D3(BJ) single point in our DFT code, with a search for lower electronic states (144 atoms): 20 s on one H100.", "r²SCAN+rVV10 relaxation of a molecule in our DFT code, with the learned potential PET-MAD choosing the steps (2 atoms): 14 s on 8 vCPUs (AMD EPYC).", "r²SCAN+rVV10 single point of a molecule in our DFT code, with a search for lower electronic states (2 atoms): 20 s on 8 vCPUs (AMD EPYC).", "rev-vdW-DF2 single point of a molecule in our DFT code, with a search for lower electronic states (2 atoms): 10 s on 8 vCPUs (AMD EPYC).", "RPBE single point of a molecule in our DFT code, with a search for lower electronic states (2 atoms): 8 s on 8 vCPUs (AMD EPYC).", "HSE06-D3(BJ) single point of a molecule in our DFT code, with a search for lower electronic states (2 atoms): 11 s on 8 vCPUs (AMD EPYC).", "ωB97M-V single point of a molecule in our DFT code, with a search for lower electronic states (2 atoms): 32 s on 8 vCPUs (AMD EPYC).", "HSE06-D3(BJ) single point in our DFT code, with a search for lower electronic states (146 atoms): 19 s on one H200."]}